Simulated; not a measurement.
{"formula": "Ca2Ni2Ir", "space_group": "C2/c", "property": "Bader charges", "method": {"name": "r²SCAN, with Bader's analysis of the density", "program": "our DFT code", "known_error": "In our tests on over 100 crystals, our DFT code's and VASP's mean charges of an element differed by 0.01 e in the median, and by about 0.3 e at most, in perchlorates, where our DFT code's match a calculation with all the electrons."}, "notes": ["A Bader charge is not an oxidation state: in a salt it's usually smaller, and in an alloy it also counts how the atoms share the space.", "Our own script averages the atoms' charges, and gives any maximum of the density on a bond between two like atoms of a non-metal or metalloid to those atoms.", "Electrons between the atoms, as in an electride, count as an atom's unless the density has a maximum there.", "The values leave out spin–orbit coupling."], "values": {"mean_charges_e": {"Ca": 1.33, "Ni": -0.61, "Ir": -1.44}, "mean_basin_volumes_Å3": {"Ca": 13.8, "Ni": 19.0, "Ir": 28.8}}, "structure": {"cell": {"a": 8.856, "b": 5.405, "c": 8.044, "beta": 100.92}, "sites": [["Ca", "8f", 0.1525, 0.1138, 0.1563], ["Ni", "8f", 0.1161, 0.3828, 0.5016], ["Ir", "4e", 0, 0.6022, 0.25]], "relaxed_in": "r²SCAN", "starting_structure": "a calculated one from the Alexandria database"}, "ground_state": {"method": "r²SCAN", "program": "our DFT code", "energy_above_hull_meV_per_atom": 69, "magnetic_order": "none"}, "run_times": {"this_property": ["Our DFT code, r²SCAN single point with Bader charges (10 atoms, 486 k-points): 19 s on 16 vCPUs (AMD EPYC)."]}}